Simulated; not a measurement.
{"material": "AuPb₂ on β-Ga₂O₃(001)", "family": "contacts to zinc oxide and gallium oxide", "design": {"semiconductor": "beta-Ga2O3", "face": "(001)", "contact": "AuPb2"}, "name": "AuPb₂ on β-Ga₂O₃(001)", "semiconductor": "beta-Ga2O3", "semiconductor_face": "(001)", "contact": "AuPb2", "contact_structure": "relaxed from COD 9009123", "contact_space_group": "I4/mcm", "spin": "none, so any magnetic order is left out", "terminating_element": null, "segregated_element": null, "method": "Periodic cells of alternating semiconductor and contact, each with two interfaces and its own orientation of the contact, which takes the strain. The learned potential PET-MAD chose each cell's endings and arrangement. The DFT code then relaxed all but the semiconductor's middle in r²SCAN (PAW, 480 eV). A barrier joins r²SCAN's Fermi level to the bulk's HSE06 band edges through the electrostatic potential in that middle. It and the interface energy are means of the cell's two interfaces. The interface energy is against the bulk semiconductor and the strained contact, whose strain energy is the learned potential's, at the chemical potentials given, which are in the middle of any range that is left free, and against the pure element for any added atoms. That with no reservoir has each cell at the potentials that favour it least, of those that the two crystals allow. A relaxation has settled once its forces are under 0.12 eV/Å and the next step promises under 0.03 eV, or once they are under 0.35 eV/Å and two steps have gained under 0.03 eV.", "check_against_measurements": {"summary": "This method failed its comparison with measurements on such contacts. Against published electron barriers of 28 contacts on ZnO and β-Ga₂O₃, it was 0.57 eV off (root mean square), and 0.28 eV too low on average. The difference between two contacts was 0.75 eV off, which is worse than the 0.25 eV of predicting none, as it makes barriers vary with the metal far more than measured ones do. Compounds and interface energies are unchecked. That comparison came before the search was made to favour stoichiometric faces, and a rerun of most of its cases was still worse than predicting none. The calculated gaps of ZnO and β-Ga₂O₃ are only 2.50 and 4.19 eV, against a measured 3.35 (as quoted in Allen's thesis, University of Canterbury, 2008) and 4.88 (as quoted by Mock et al., Physical Review B 96, 245205, 2017), so hole barriers are probably too low. So these values are this method's, and aren't known to be a real contact's.", "properties": {}}, "notes": ["every interface is clean and at 0 K; the search lets the outer 3 to 4 Å of each crystal mix, which for a reactive metal can take up most or all of the contact, as that may be only 11 Å thick", "the search is short and can miss the lowest arrangement, and the barriers have no image lowering or band bending", "the k-mesh is shifted to leave out the zone's centre, so states at a band's very edge aren't sampled; a negative barrier means that the Fermi level lies in the band, and its size is rough", "in choosing the cells, any more or less O than a stoichiometric face has was priced at whichever end of the semiconductor's range of chemical potentials favours it least"], "caution": "Some of these results are doubtful; see the notes after them.", "electron_barrier_eV": 1.15, "hole_barrier_eV": 3.03, "hse06_band_gap_eV": 4.19, "interface_energy_J_per_m2": 1.27, "interface_energy_with_no_reservoir_J_per_m2": 1.29, "values_are": "means over the cells", "cells_without_a_result": 0, "barrier_standard_error_eV": 0.14, "barrier_standard_error_is": "from the 0.27 eV by which such a contact's cells usually scatter", "chemical_potentials_against_the_elements_eV": {"Ga": -2.61, "O": -1.74, "Au": -0.12, "Pb": -0.06}, "cells": [{"contact_face": "(101)", "contact_strains_percent": [5.7, 1.6], "area_angstrom2": 37.2, "formula": "Au6Ga32O48Pb12", "electron_barrier_eV": 1.07, "hole_barrier_eV": 3.11, "interface_energy_J_per_m2": 1.23, "k_mesh": [4, 4, 1], "largest_force_eV_per_angstrom": 0.09, "relaxation_settled": true, "thickest_mixed_layer_angstrom": 0.0, "contact_atoms": 18, "contact_atoms_over_3.6_angstrom_from_the_semiconductors": 12, "structure_from_the_learned_potential": {"lattice_angstrom": [[6.077, 0.0, 0.0], [1.519, 6.128, 0.0], [2.398, 1.909, 35.897]], "species": ["Pb", "Au", "Pb", "Au", "Pb", "Pb", "O", "O", "Ga", "Ga", "O", "O", "Ga", "Ga", "O", "O", "O", "O", "Ga", "Ga", "O", "O", "Ga", "Ga", "O", "O", "O", "O", "Ga", "Ga", "O", "O", "Ga", "Ga", "O", "O", "O", "O", "Ga", "Ga", "O", "O", "Ga", "Ga", "O", "O", "O", "O", "Ga", "Ga", "O", "O", "Ga", "Ga", "O", "O", "O", "O", "Ga", "Ga", "O", "O", "Ga", "Ga", "O", "O", "O", "O", "Ga", "Ga", "O", "O", "Ga", "Ga", "O", "O", "O", "O", "Ga", "Ga", "O", "O", "Ga", "Ga", "O", "O", "Pb", "Pb", "Au", "Pb", "Au", "Pb", "Pb", "Au", "Pb", "Pb", "Au", "Pb"], "cartesian_positions_angstrom": [[6.489, 4.317, -15.338], [3.26, 5.274, -14.721], [3.576, 1.67, -14.12], [1.806, 3.833, -12.742], [0.578, 1.001, -12.552], [5.132, 4.92, -12.29], [4.536, 0.176, -10.696], [1.507, 0.122, -10.703], [1.544, 3.418, -10.275], [4.574, 3.351, -10.087], [6.109, 2.34, -9.973], [3.038, 2.389, -9.882], [3.029, 0.484, -9.52], [6.064, 0.417, -9.486], [1.508, 4.666, -8.861], [4.556, 4.695, -8.804], [4.563, 0.626, -8.11], [1.518, 0.616, -8.116], [6.073, 4.848, -7.414], [3.04, 4.845, -7.413], [6.071, 2.933, -7.14], [3.041, 2.935, -7.115], [1.517, 1.952, -6.803], [4.558, 1.946, -6.785], [4.558, 5.217, -6.262], [1.518, 5.205, -6.274], [1.517, 1.485, -5.035], [4.559, 1.476, -5.025], [4.557, 4.751, -4.484], [1.519, 4.751, -4.484], [3.038, 3.757, -4.196], [6.076, 3.757, -4.196], [3.038, 1.848, -3.866], [6.076, 1.848, -3.866], [4.557, 6.085, -3.178], [1.519, 6.085, -3.178], [1.519, 2.013, -2.462], [4.557, 2.013, -2.462], [1.519, 0.123, -1.775], [4.557, 0.123, -1.775], [3.038, 4.341, -1.445], [6.076, 4.341, -1.445], [1.519, 3.348, -1.156], [4.557, 3.348, -1.156], [3.038, 0.476, -0.616], [6.076, 0.476, -0.616], [1.519, 2.88, 0.616], [4.557, 2.88, 0.616], [3.038, 0.008, 1.156], [6.076, 0.008, 1.156], [3.038, 5.143, 1.445], [6.076, 5.143, 1.445], [3.038, 3.233, 1.775], [6.076, 3.233, 1.775], [3.038, 1.343, 2.462], [6.076, 1.343, 2.462], [1.519, 3.399, 3.178], [4.557, 3.399, 3.178], [1.519, 1.509, 3.866], [4.557, 1.509, 3.866], [3.038, 5.727, 4.196], [6.076, 5.727, 4.196], [1.519, 4.734, 4.484], [4.557, 4.734, 4.484], [3.04, 1.872, 5.035], [6.075, 1.881, 5.026], [1.518, 4.269, 6.262], [4.558, 4.282, 6.275], [6.077, 1.41, 6.786], [3.041, 1.405, 6.803], [1.517, 0.422, 7.114], [4.563, 0.424, 7.139], [6.079, 4.637, 7.415], [3.035, 4.64, 7.413], [6.069, 2.73, 8.11], [3.037, 2.741, 8.115], [1.519, 4.79, 8.804], [4.564, 4.819, 8.862], [4.566, 2.939, 9.485], [1.524, 2.871, 9.521], [1.516, 0.967, 9.884], [4.524, 1.017, 9.973], [7.578, 6.132, 10.09], [4.532, 6.068, 10.274], [3.047, 3.231, 10.702], [6.094, 3.184, 10.696], [7.011, 4.569, 12.288], [3.969, 2.36, 12.554], [4.261, 5.647, 12.737], [0.976, 1.703, 14.131], [2.805, 4.222, 14.725], [5.643, 5.181, 15.341], [4.199, 2.189, 16.467], [7.24, 3.02, 16.779], [2.706, 6.068, 17.189], [5.743, 5.344, 18.717], [5.775, 2.268, 19.116], [2.738, 3.087, 19.434]]}, "structure_relaxed_in_r2scan": {"lattice_angstrom": [[6.077, 0.0, 0.0], [1.519, 6.128, 0.0], [2.206, 2.003, 35.688]], "species": ["Pb", "Au", "Pb", "Au", "Pb", "Pb", "O", "O", "Ga", "Ga", "O", "O", "Ga", "Ga", "O", "O", "O", "O", "Ga", "Ga", "O", "O", "Ga", "Ga", "O", "O", "O", "O", "Ga", "Ga", "O", "O", "Ga", "Ga", "O", "O", "O", "O", "Ga", "Ga", "O", "O", "Ga", "Ga", "O", "O", "O", "O", "Ga", "Ga", "O", "O", "Ga", "Ga", "O", "O", "O", "O", "Ga", "Ga", "O", "O", "Ga", "Ga", "O", "O", "O", "O", "Ga", "Ga", "O", "O", "Ga", "Ga", "O", "O", "O", "O", "Ga", "Ga", "O", "O", "Ga", "Ga", "O", "O", "Pb", "Pb", "Au", "Pb", "Au", "Pb", "Pb", "Au", "Pb", "Pb", "Au", "Pb"], "cartesian_positions_angstrom": [[6.642, 4.367, -15.313], [3.29, 5.395, -14.644], [3.7, 1.713, -14.115], [1.974, 3.787, -12.672], [0.606, 1.083, -12.592], [5.289, 4.942, -12.3], [4.518, 0.187, -10.672], [1.484, 0.16, -10.712], [1.539, 3.394, -10.22], [4.544, 3.37, -10.143], [6.084, 2.354, -9.948], [3.036, 2.381, -9.828], [3.005, 0.481, -9.514], [6.053, 0.434, -9.492], [1.503, 4.677, -8.844], [4.538, 4.698, -8.803], [4.557, 0.627, -8.098], [1.504, 0.624, -8.105], [6.064, 4.861, -7.422], [3.035, 4.855, -7.416], [6.067, 2.946, -7.123], [3.033, 2.948, -7.087], [1.511, 1.963, -6.801], [4.552, 1.959, -6.793], [4.553, 5.216, -6.256], [1.513, 5.201, -6.266], [1.515, 1.496, -5.028], [4.558, 1.493, -5.023], [4.557, 4.751, -4.484], [1.519, 4.751, -4.484], [3.038, 3.757, -4.196], [6.076, 3.757, -4.196], [3.038, 1.848, -3.866], [6.076, 1.848, -3.866], [4.557, 6.085, -3.178], [1.519, 6.085, -3.178], [1.519, 2.013, -2.462], [4.557, 2.013, -2.462], [1.519, 0.123, -1.775], [4.557, 0.123, -1.775], [3.038, 4.341, -1.445], [6.076, 4.341, -1.445], [1.519, 3.348, -1.156], [4.557, 3.348, -1.156], [3.038, 0.476, -0.616], [6.076, 0.476, -0.616], [1.519, 2.88, 0.616], [4.557, 2.88, 0.616], [3.038, 0.008, 1.156], [6.076, 0.008, 1.156], [3.038, 5.143, 1.445], [6.076, 5.143, 1.445], [3.038, 3.233, 1.775], [6.076, 3.233, 1.775], [3.038, 1.343, 2.462], [6.076, 1.343, 2.462], [1.519, 3.399, 3.178], [4.557, 3.399, 3.178], [1.519, 1.509, 3.866], [4.557, 1.509, 3.866], [3.038, 5.727, 4.196], [6.076, 5.727, 4.196], [1.519, 4.734, 4.484], [4.557, 4.734, 4.484], [3.042, 1.86, 5.029], [6.076, 1.862, 5.024], [1.525, 4.268, 6.256], [4.565, 4.283, 6.267], [6.083, 1.396, 6.794], [3.048, 1.392, 6.802], [1.525, 0.407, 7.088], [4.568, 0.409, 7.123], [6.091, 4.622, 7.423], [3.043, 4.628, 7.417], [6.079, 2.727, 8.099], [3.055, 2.731, 8.107], [1.541, 4.784, 8.804], [4.575, 4.806, 8.846], [4.583, 2.921, 9.494], [1.555, 2.872, 9.516], [1.527, 0.972, 9.834], [4.554, 1.0, 9.95], [7.613, 6.111, 10.144], [4.542, 6.086, 10.226], [3.076, 3.193, 10.717], [6.119, 3.168, 10.674], [6.884, 4.533, 12.302], [3.973, 2.269, 12.591], [4.121, 5.691, 12.68], [0.887, 1.648, 14.125], [2.825, 4.085, 14.656], [5.559, 5.107, 15.324], [4.251, 2.088, 16.375], [7.199, 3.056, 16.708], [2.694, 6.088, 17.098], [5.648, 5.394, 18.597], [5.7, 2.294, 19.0], [2.572, 3.267, 19.328]]}}, {"contact_face": "(211)", "contact_strains_percent": [6.1, -4.0], "area_angstrom2": 55.9, "formula": "Au10Ga48O72Pb18", "electron_barrier_eV": 1.08, "hole_barrier_eV": 3.11, "interface_energy_J_per_m2": 1.29, "k_mesh": [4, 4, 1], "largest_force_eV_per_angstrom": 0.094, "relaxation_settled": true, "thickest_mixed_layer_angstrom": 0.0, "contact_atoms": 28, "contact_atoms_over_3.6_angstrom_from_the_semiconductors": 18, "structure_from_the_learned_potential": {"lattice_angstrom": [[1.519, 6.128, 0.0], [-9.115, 0.0, 0.0], [3.722, 0.631, 36.283]], "species": ["Pb", "Pb", "Pb", "Au", "Au", "Au", "Pb", "Pb", "Pb", "O", "O", "O", "Ga", "Ga", "Ga", "O", "O", "O", "Ga", "Ga", "Ga", "O", "O", "O", "O", "O", "O", "Ga", "Ga", "Ga", "O", "O", "O", "Ga", "Ga", "Ga", "O", "O", "O", "O", "O", "O", "Ga", "Ga", "Ga", "O", "O", "O", "Ga", "Ga", "Ga", "O", "O", "O", "O", "O", "O", "Ga", "Ga", "Ga", "O", "O", "O", "Ga", "Ga", "Ga", "O", "O", "O", "O", "O", "O", "Ga", "Ga", "Ga", "O", "O", "O", "Ga", "Ga", "Ga", "O", "O", "O", "O", "O", "O", "Ga", "Ga", "Ga", "O", "O", "O", "Ga", "Ga", "Ga", "O", "O", "O", "O", "O", "O", "Ga", "Ga", "Ga", "O", "O", "O", "Ga", "Ga", "Ga", "O", "O", "O", "O", "O", "O", "Ga", "Ga", "Ga", "O", "O", "O", "Ga", "Ga", "Ga", "O", "O", "O", "Pb", "Pb", "Pb", "Au", "Au", "Au", "Pb", "Pb", "Pb", "Pb", "Au", "Au", "Pb", "Pb", "Pb", "Pb", "Au", "Au", "Pb"], "cartesian_positions_angstrom": [[-7.306, 2.662, -15.319], [-0.613, 4.952, -15.257], [-3.61, 2.126, -14.882], [-6.812, 5.87, -14.634], [-4.664, 3.997, -12.763], [-7.526, 4.03, -12.665], [-0.982, 1.247, -12.702], [-6.29, 0.935, -12.324], [-1.903, 4.829, -12.292], [-1.538, 0.149, -10.731], [-4.571, 0.143, -10.727], [-7.532, 0.166, -10.659], [-4.572, 3.438, -10.286], [-7.611, 3.41, -10.275], [-1.527, 3.354, -10.044], [-6.07, 2.356, -9.999], [0.001, 2.348, -9.924], [-3.08, 2.389, -9.889], [0.006, 0.424, -9.552], [-3.046, 0.492, -9.541], [-6.072, 0.445, -9.391], [-7.597, 4.681, -8.878], [-4.553, 4.663, -8.846], [-1.522, 4.716, -8.79], [-1.515, 0.629, -8.13], [-4.563, 0.626, -8.108], [-7.598, 0.61, -8.089], [-6.084, 4.83, -7.432], [-0.002, 4.864, -7.416], [-3.034, 4.841, -7.398], [-0.006, 2.944, -7.13], [-6.083, 2.924, -7.152], [-3.026, 2.932, -7.113], [-7.607, 1.955, -6.793], [-1.512, 1.937, -6.793], [-4.555, 1.965, -6.794], [-1.519, 5.23, -6.257], [-7.596, 5.197, -6.277], [-4.562, 5.191, -6.274], [-4.56, 1.487, -5.033], [-1.516, 1.475, -5.029], [-7.597, 1.484, -5.031], [-1.519, 4.751, -4.484], [-7.596, 4.751, -4.484], [-4.557, 4.751, -4.484], [-3.038, 3.757, -4.196], [0.0, 3.757, -4.196], [-6.076, 3.757, -4.196], [-3.038, 1.848, -3.866], [0.0, 1.848, -3.866], [-6.076, 1.848, -3.866], [-1.519, 6.085, -3.178], [-7.596, 6.085, -3.178], [-4.557, 6.085, -3.178], [-4.557, 2.013, -2.462], [-1.519, 2.013, -2.462], [-7.596, 2.013, -2.462], [-4.557, 0.123, -1.775], [-1.519, 0.123, -1.775], [-7.596, 0.123, -1.775], [-3.038, 4.341, -1.445], [0.0, 4.341, -1.445], [-6.076, 4.341, -1.445], [-4.557, 3.348, -1.156], [-1.519, 3.348, -1.156], [-7.596, 3.348, -1.156], [-3.038, 0.476, -0.616], [0.0, 0.476, -0.616], [-6.076, 0.476, -0.616], [-4.557, 2.88, 0.616], [-1.519, 2.88, 0.616], [-7.596, 2.88, 0.616], [-3.038, 0.008, 1.156], [0.0, 0.008, 1.156], [-6.076, 0.008, 1.156], [-3.038, 5.143, 1.445], [0.0, 5.143, 1.445], [-6.076, 5.143, 1.445], [-3.038, 3.233, 1.775], [0.0, 3.233, 1.775], [-6.076, 3.233, 1.775], [-3.038, 1.343, 2.462], [0.0, 1.343, 2.462], [-6.076, 1.343, 2.462], [-4.557, 3.399, 3.178], [-1.519, 3.399, 3.178], [-7.596, 3.399, 3.178], [-4.557, 1.509, 3.866], [-1.519, 1.509, 3.866], [-7.596, 1.509, 3.866], [-3.038, 5.727, 4.196], [0.0, 5.727, 4.196], [-6.076, 5.727, 4.196], [-4.557, 4.734, 4.484], [-1.519, 4.734, 4.484], [-7.596, 4.734, 4.484], [-3.042, 1.882, 5.029], [0.003, 1.872, 5.033], [-6.075, 1.874, 5.03], [-4.558, 4.289, 6.278], [-1.521, 4.255, 6.257], [-7.591, 4.295, 6.275], [-0.001, 1.391, 6.792], [-3.044, 1.42, 6.793], [-6.064, 1.401, 6.792], [-1.53, 0.424, 7.111], [-7.587, 0.434, 7.151], [-4.55, 0.413, 7.129], [-0.007, 4.644, 7.399], [-3.036, 4.621, 7.418], [-6.07, 4.656, 7.433], [-6.074, 2.747, 8.087], [0.006, 2.73, 8.105], [-3.042, 2.728, 8.13], [-1.518, 4.77, 8.79], [-7.602, 4.822, 8.846], [-4.557, 4.805, 8.88], [-7.601, 2.91, 9.387], [-1.511, 2.86, 9.537], [-4.565, 2.933, 9.552], [-1.479, 0.965, 9.892], [-7.606, 0.998, 10.0], [-4.561, 1.009, 9.927], [-1.513, 6.128, 10.052], [-4.544, 6.077, 10.277], [-7.584, 6.043, 10.29], [-6.141, 3.189, 10.659], [0.014, 3.212, 10.723], [-3.016, 3.208, 10.73], [-1.182, 4.641, 12.29], [-7.406, 2.44, 12.318], [-3.59, 2.118, 12.705], [-4.652, 5.436, 12.661], [-7.523, 5.492, 12.764], [-5.359, 3.609, 14.646], [-0.974, 1.224, 14.881], [-2.449, 4.551, 15.286], [-6.405, 0.691, 15.31], [-8.133, 3.978, 15.685], [-3.692, 1.667, 16.085], [-0.318, 6.121, 17.492], [-5.263, 3.761, 17.725], [-8.162, 0.968, 18.045], [-1.816, 2.996, 18.246], [-4.714, 0.214, 18.566], [-8.148, 3.977, 18.776], [-6.296, 2.304, 20.196], [-0.321, 6.129, 20.59]]}, "structure_relaxed_in_r2scan": {"lattice_angstrom": [[1.519, 6.128, 0.0], [-9.115, 0.0, 0.0], [3.876, 1.086, 36.205]], "species": ["Pb", "Pb", "Pb", "Au", "Au", "Au", "Pb", "Pb", "Pb", "O", "O", "O", "Ga", "Ga", "Ga", "O", "O", "O", "Ga", "Ga", "Ga", "O", "O", "O", "O", "O", "O", "Ga", "Ga", "Ga", "O", "O", "O", "Ga", "Ga", "Ga", "O", "O", "O", "O", "O", "O", "Ga", "Ga", "Ga", "O", "O", "O", "Ga", "Ga", "Ga", "O", "O", "O", "O", "O", "O", "Ga", "Ga", "Ga", "O", "O", "O", "Ga", "Ga", "Ga", "O", "O", "O", "O", "O", "O", "Ga", "Ga", "Ga", "O", "O", "O", "Ga", "Ga", "Ga", "O", "O", "O", "O", "O", "O", "Ga", "Ga", "Ga", "O", "O", "O", "Ga", "Ga", "Ga", "O", "O", "O", "O", "O", "O", "Ga", "Ga", "Ga", "O", "O", "O", "Ga", "Ga", "Ga", "O", "O", "O", "O", "O", "O", "Ga", "Ga", "Ga", "O", "O", "O", "Ga", "Ga", "Ga", "O", "O", "O", "Pb", "Pb", "Pb", "Au", "Au", "Au", "Pb", "Pb", "Pb", "Pb", "Au", "Au", "Pb", "Pb", "Pb", "Pb", "Au", "Au", "Pb"], "cartesian_positions_angstrom": [[-7.325, 2.322, -15.492], [-0.582, 4.598, -15.122], [-3.542, 1.907, -14.825], [-6.764, 5.664, -14.435], [-5.006, 4.162, -12.611], [-7.825, 3.703, -12.71], [-0.879, 1.245, -12.739], [-6.307, 1.109, -12.334], [-2.236, 4.865, -12.312], [-1.5, 0.196, -10.742], [-4.562, 0.215, -10.683], [-7.511, 0.22, -10.667], [-4.561, 3.436, -10.233], [-7.616, 3.404, -10.232], [-1.534, 3.399, -10.106], [-6.073, 2.387, -9.923], [-0.016, 2.39, -9.856], [-3.066, 2.404, -9.851], [0.019, 0.457, -9.56], [-3.012, 0.51, -9.544], [-6.058, 0.464, -9.39], [-7.582, 4.709, -8.877], [-4.545, 4.689, -8.816], [-1.509, 4.74, -8.798], [-1.506, 0.645, -8.118], [-4.561, 0.645, -8.081], [-7.596, 0.63, -8.079], [-6.075, 4.86, -7.425], [0.001, 4.889, -7.425], [-3.025, 4.874, -7.402], [0.001, 2.974, -7.102], [-6.079, 2.955, -7.119], [-3.022, 2.965, -7.089], [-7.601, 1.979, -6.792], [-1.508, 1.966, -6.8], [-4.549, 1.991, -6.791], [-1.512, 5.236, -6.249], [-7.593, 5.206, -6.269], [-4.557, 5.206, -6.259], [-4.558, 1.505, -5.026], [-1.515, 1.496, -5.028], [-7.596, 1.5, -5.025], [-1.519, 4.751, -4.484], [-7.596, 4.751, -4.484], [-4.557, 4.751, -4.484], [-3.038, 3.757, -4.196], [0.0, 3.757, -4.196], [-6.076, 3.757, -4.196], [-3.038, 1.848, -3.866], [0.0, 1.848, -3.866], [-6.076, 1.848, -3.866], [-1.519, 6.085, -3.178], [-7.596, 6.085, -3.178], [-4.557, 6.085, -3.178], [-4.557, 2.013, -2.462], [-1.519, 2.013, -2.462], [-7.596, 2.013, -2.462], [-4.557, 0.123, -1.775], [-1.519, 0.123, -1.775], [-7.596, 0.123, -1.775], [-3.038, 4.341, -1.445], [0.0, 4.341, -1.445], [-6.076, 4.341, -1.445], [-4.557, 3.348, -1.156], [-1.519, 3.348, -1.156], [-7.596, 3.348, -1.156], [-3.038, 0.476, -0.616], [0.0, 0.476, -0.616], [-6.076, 0.476, -0.616], [-4.557, 2.88, 0.616], [-1.519, 2.88, 0.616], [-7.596, 2.88, 0.616], [-3.038, 0.008, 1.156], [0.0, 0.008, 1.156], [-6.076, 0.008, 1.156], [-3.038, 5.143, 1.445], [0.0, 5.143, 1.445], [-6.076, 5.143, 1.445], [-3.038, 3.233, 1.775], [0.0, 3.233, 1.775], [-6.076, 3.233, 1.775], [-3.038, 1.343, 2.462], [0.0, 1.343, 2.462], [-6.076, 1.343, 2.462], [-4.557, 3.399, 3.178], [-1.519, 3.399, 3.178], [-7.596, 3.399, 3.178], [-4.557, 1.509, 3.866], [-1.519, 1.509, 3.866], [-7.596, 1.509, 3.866], [-3.038, 5.727, 4.196], [0.0, 5.727, 4.196], [-6.076, 5.727, 4.196], [-4.557, 4.734, 4.484], [-1.519, 4.734, 4.484], [-7.596, 4.734, 4.484], [-3.043, 1.857, 5.029], [0.001, 1.848, 5.026], [-6.077, 1.853, 5.026], [-4.561, 4.271, 6.267], [-1.529, 4.243, 6.248], [-7.598, 4.273, 6.258], [-0.01, 1.355, 6.789], [-3.052, 1.38, 6.799], [-6.073, 1.368, 6.792], [-1.537, 0.383, 7.089], [-7.595, 0.392, 7.12], [-4.561, 0.374, 7.103], [-0.016, 4.6, 7.403], [-3.042, 4.586, 7.426], [-6.08, 4.614, 7.425], [-6.08, 2.716, 8.08], [0.0, 2.7, 8.079], [-3.054, 2.7, 8.118], [-1.535, 4.733, 8.798], [-7.612, 4.783, 8.818], [-4.576, 4.762, 8.877], [-7.62, 2.878, 9.39], [-1.553, 2.83, 9.541], [-4.583, 2.888, 9.563], [-1.498, 0.935, 9.854], [-7.606, 0.954, 9.927], [-4.548, 0.955, 9.862], [-1.511, 6.07, 10.11], [-4.542, 6.064, 10.235], [-7.599, 6.034, 10.235], [-6.17, 3.121, 10.67], [-0.005, 3.128, 10.679], [-3.062, 3.141, 10.745], [-0.852, 4.58, 12.314], [-7.384, 2.229, 12.333], [-3.715, 2.052, 12.728], [-4.372, 5.714, 12.702], [-7.198, 5.316, 12.627], [-5.41, 3.74, 14.448], [-1.078, 1.312, 14.822], [-2.508, 4.763, 15.14], [-6.439, 0.888, 15.462], [-8.177, 4.039, 15.658], [-3.793, 1.832, 16.152], [-0.229, 6.295, 17.477], [-5.252, 3.984, 17.644], [-8.112, 1.105, 18.215], [-1.764, 3.137, 17.974], [-4.611, 0.268, 18.582], [-8.126, 4.074, 18.71], [-6.1, 2.402, 20.058], [-0.144, 6.39, 20.541]]}}, {"contact_face": "(101)", "contact_strains_percent": [5.7, 1.6], "area_angstrom2": 37.2, "formula": "Au6Ga32O48Pb12", "electron_barrier_eV": 1.04, "hole_barrier_eV": 3.15, "interface_energy_J_per_m2": 1.3, "k_mesh": [4, 4, 1], "largest_force_eV_per_angstrom": 0.034, "relaxation_settled": true, "thickest_mixed_layer_angstrom": 0.0, "contact_atoms": 18, "contact_atoms_over_3.6_angstrom_from_the_semiconductors": 12, "structure_from_the_learned_potential": {"lattice_angstrom": [[6.077, 0.0, 0.0], [1.519, 6.128, 0.0], [-0.385, 4.336, 36.209]], "species": ["Pb", "Au", "Pb", "Au", "Pb", "Pb", "O", "O", "Ga", "Ga", "O", "O", "Ga", "Ga", "O", "O", "O", "O", "Ga", "Ga", "O", "O", "Ga", "Ga", "O", "O", "O", "O", "Ga", "Ga", "O", "O", "Ga", "Ga", "O", "O", "O", "O", "Ga", "Ga", "O", "O", "Ga", "Ga", "O", "O", "O", "O", "Ga", "Ga", "O", "O", "Ga", "Ga", "O", "O", "O", "O", "Ga", "Ga", "O", "O", "Ga", "Ga", "O", "O", "O", "O", "Ga", "Ga", "O", "O", "Ga", "Ga", "O", "O", "O", "O", "Ga", "Ga", "O", "O", "Ga", "Ga", "O", "O", "Pb", "Pb", "Au", "Pb", "Au", "Pb", "Pb", "Au", "Pb", "Pb", "Au", "Pb"], "cartesian_positions_angstrom": [[0.833, -1.034, -15.301], [5.658, 3.884, -14.96], [3.352, 1.899, -14.354], [1.388, 3.808, -12.784], [0.028, 0.932, -12.296], [4.458, 4.874, -12.442], [4.602, 0.168, -10.72], [1.471, 0.149, -10.703], [1.534, 3.432, -10.308], [4.556, 3.394, -10.143], [6.086, 2.342, -10.006], [3.029, 2.394, -9.89], [3.04, 0.495, -9.57], [6.072, 0.422, -9.391], [1.512, 4.653, -8.851], [4.565, 4.721, -8.827], [4.557, 0.625, -8.107], [1.517, 0.62, -8.107], [3.044, 4.84, -7.418], [6.069, 4.837, -7.42], [6.069, 2.923, -7.154], [3.045, 2.936, -7.112], [1.52, 1.96, -6.799], [4.555, 1.946, -6.783], [4.559, 5.208, -6.266], [1.516, 5.197, -6.276], [1.517, 1.486, -5.035], [4.559, 1.474, -5.025], [4.557, 4.751, -4.484], [1.519, 4.751, -4.484], [3.038, 3.757, -4.196], [6.076, 3.757, -4.196], [3.038, 1.848, -3.866], [6.076, 1.848, -3.866], [4.557, 6.085, -3.178], [1.519, 6.085, -3.178], [1.519, 2.013, -2.462], [4.557, 2.013, -2.462], [1.519, 0.123, -1.775], [4.557, 0.123, -1.775], [3.038, 4.341, -1.445], [6.076, 4.341, -1.445], [1.519, 3.348, -1.156], [4.557, 3.348, -1.156], [3.038, 0.476, -0.616], [6.076, 0.476, -0.616], [1.519, 2.88, 0.616], [4.557, 2.88, 0.616], [3.038, 0.008, 1.156], [6.076, 0.008, 1.156], [3.038, 5.143, 1.445], [6.076, 5.143, 1.445], [3.038, 3.233, 1.775], [6.076, 3.233, 1.775], [3.038, 1.343, 2.462], [6.076, 1.343, 2.462], [1.519, 3.399, 3.178], [4.557, 3.399, 3.178], [1.519, 1.509, 3.866], [4.557, 1.509, 3.866], [3.038, 5.727, 4.196], [6.076, 5.727, 4.196], [1.519, 4.734, 4.484], [4.557, 4.734, 4.484], [3.04, 1.872, 5.035], [6.075, 1.884, 5.026], [1.517, 4.277, 6.266], [4.56, 4.289, 6.278], [6.08, 1.411, 6.784], [3.038, 1.396, 6.799], [1.513, 0.42, 7.113], [4.566, 0.432, 7.152], [3.031, 4.644, 7.418], [6.083, 4.647, 7.422], [3.039, 2.737, 8.104], [6.077, 2.731, 8.109], [1.51, 4.764, 8.828], [4.563, 4.831, 8.854], [4.56, 2.934, 9.391], [1.515, 2.859, 9.569], [1.529, 0.962, 9.893], [4.547, 1.015, 10.0], [7.596, 6.094, 10.142], [4.544, 6.053, 10.308], [3.083, 3.208, 10.699], [6.032, 3.188, 10.723], [1.582, 4.616, 12.434], [4.514, 2.431, 12.301], [4.678, 5.67, 12.78], [1.171, 1.432, 14.387], [6.458, 5.562, 14.977], [3.688, 4.362, 15.293], [3.576, 1.356, 16.66], [2.187, 6.163, 17.06], [6.576, 3.385, 17.24], [3.635, 4.277, 18.988], [1.951, 1.472, 19.164], [6.633, 6.309, 19.555]]}, "structure_relaxed_in_r2scan": {"lattice_angstrom": [[6.077, 0.0, 0.0], [1.519, 6.128, 0.0], [-0.525, 4.264, 35.787]], "species": ["Pb", "Au", "Pb", "Au", "Pb", "Pb", "O", "O", "Ga", "Ga", "O", "O", "Ga", "Ga", "O", "O", "O", "O", "Ga", "Ga", "O", "O", "Ga", "Ga", "O", "O", "O", "O", "Ga", "Ga", "O", "O", "Ga", "Ga", "O", "O", "O", "O", "Ga", "Ga", "O", "O", "Ga", "Ga", "O", "O", "O", "O", "Ga", "Ga", "O", "O", "Ga", "Ga", "O", "O", "O", "O", "Ga", "Ga", "O", "O", "Ga", "Ga", "O", "O", "O", "O", "Ga", "Ga", "O", "O", "Ga", "Ga", "O", "O", "O", "O", "Ga", "Ga", "O", "O", "Ga", "Ga", "O", "O", "Pb", "Pb", "Au", "Pb", "Au", "Pb", "Pb", "Au", "Pb", "Pb", "Au", "Pb"], "cartesian_positions_angstrom": [[1.021, -0.929, -15.158], [5.734, 3.954, -14.87], [3.342, 1.854, -14.304], [1.45, 3.726, -12.767], [0.084, 1.003, -12.362], [4.587, 4.981, -12.373], [4.573, 0.177, -10.717], [1.477, 0.181, -10.696], [1.536, 3.415, -10.294], [4.555, 3.401, -10.136], [6.076, 2.349, -9.96], [3.038, 2.404, -9.84], [3.035, 0.512, -9.547], [6.065, 0.427, -9.421], [1.509, 4.663, -8.84], [4.556, 4.726, -8.801], [4.561, 0.632, -8.097], [1.511, 0.627, -8.093], [3.042, 4.855, -7.422], [6.068, 4.853, -7.424], [6.068, 2.942, -7.121], [3.042, 2.95, -7.081], [1.518, 1.97, -6.801], [4.555, 1.958, -6.788], [4.558, 5.216, -6.253], [1.515, 5.2, -6.266], [1.517, 1.5, -5.026], [4.559, 1.491, -5.019], [4.557, 4.751, -4.484], [1.519, 4.751, -4.484], [3.038, 3.757, -4.196], [6.076, 3.757, -4.196], [3.038, 1.848, -3.866], [6.076, 1.848, -3.866], [4.557, 6.085, -3.178], [1.519, 6.085, -3.178], [1.519, 2.013, -2.462], [4.557, 2.013, -2.462], [1.519, 0.123, -1.775], [4.557, 0.123, -1.775], [3.038, 4.341, -1.445], [6.076, 4.341, -1.445], [1.519, 3.348, -1.156], [4.557, 3.348, -1.156], [3.038, 0.476, -0.616], [6.076, 0.476, -0.616], [1.519, 2.88, 0.616], [4.557, 2.88, 0.616], [3.038, 0.008, 1.156], [6.076, 0.008, 1.156], [3.038, 5.143, 1.445], [6.076, 5.143, 1.445], [3.038, 3.233, 1.775], [6.076, 3.233, 1.775], [3.038, 1.343, 2.462], [6.076, 1.343, 2.462], [1.519, 3.399, 3.178], [4.557, 3.399, 3.178], [1.519, 1.509, 3.866], [4.557, 1.509, 3.866], [3.038, 5.727, 4.196], [6.076, 5.727, 4.196], [1.519, 4.734, 4.484], [4.557, 4.734, 4.484], [3.041, 1.858, 5.026], [6.076, 1.867, 5.018], [1.52, 4.268, 6.253], [4.562, 4.284, 6.266], [6.08, 1.4, 6.786], [3.041, 1.388, 6.8], [1.516, 0.409, 7.082], [4.567, 0.416, 7.121], [3.035, 4.632, 7.42], [6.086, 4.633, 7.422], [3.047, 2.732, 8.092], [6.076, 2.727, 8.095], [1.522, 4.761, 8.798], [4.568, 4.824, 8.837], [4.571, 2.933, 9.417], [1.523, 2.849, 9.545], [1.521, 0.957, 9.836], [4.56, 1.011, 9.955], [7.6, 6.087, 10.134], [4.542, 6.074, 10.286], [3.083, 3.179, 10.692], [6.062, 3.185, 10.714], [1.495, 4.505, 12.369], [4.477, 2.356, 12.356], [4.638, 5.761, 12.758], [1.218, 1.496, 14.318], [6.425, 5.536, 14.867], [3.561, 4.291, 15.154], [3.577, 1.33, 16.44], [2.162, 5.978, 16.967], [6.47, 3.28, 16.886], [3.661, 4.353, 18.912], [1.883, 1.63, 18.82], [6.55, 6.302, 19.346]]}}, {"contact_face": "(211)", "contact_strains_percent": [6.1, -4.0], "area_angstrom2": 55.9, "formula": "Au12Ga48O72Pb18", "electron_barrier_eV": 1.42, "hole_barrier_eV": 2.77, "interface_energy_J_per_m2": 1.28, "k_mesh": [4, 4, 1], "largest_force_eV_per_angstrom": 0.082, "relaxation_settled": true, "thickest_mixed_layer_angstrom": 0.0, "contact_atoms": 30, "contact_atoms_over_3.6_angstrom_from_the_semiconductors": 18, "structure_from_the_learned_potential": {"lattice_angstrom": [[1.519, 6.128, 0.0], [-9.115, 0.0, 0.0], [0.019, -2.629, 36.782]], "species": ["Pb", "Au", "Pb", "Au", "Au", "Pb", "Au", "Pb", "O", "O", "O", "Ga", "Ga", "Ga", "O", "O", "O", "Ga", "Ga", "Ga", "O", "O", "O", "O", "O", "O", "Ga", "Ga", "Ga", "O", "O", "O", "Ga", "Ga", "Ga", "O", "O", "O", "O", "O", "O", "Ga", "Ga", "Ga", "O", "O", "O", "Ga", "Ga", "Ga", "O", "O", "O", "O", "O", "O", "Ga", "Ga", "Ga", "O", "O", "O", "Ga", "Ga", "Ga", "O", "O", "O", "O", "O", "O", "Ga", "Ga", "Ga", "O", "O", "O", "Ga", "Ga", "Ga", "O", "O", "O", "O", "O", "O", "Ga", "Ga", "Ga", "O", "O", "O", "Ga", "Ga", "Ga", "O", "O", "O", "O", "O", "O", "Ga", "Ga", "Ga", "O", "O", "O", "Ga", "Ga", "Ga", "O", "O", "O", "O", "O", "O", "Ga", "Ga", "Ga", "O", "O", "O", "Ga", "Ga", "Ga", "O", "O", "O", "Pb", "Au", "Au", "Pb", "Au", "Pb", "Au", "Pb", "Pb", "Pb", "Pb", "Au", "Au", "Pb", "Pb", "Pb", "Pb", "Au", "Au", "Pb", "Pb", "Pb"], "cartesian_positions_angstrom": [[-6.522, 5.303, -15.259], [-3.078, 1.732, -14.848], [-5.024, 0.611, -12.744], [-4.336, 3.616, -12.711], [-1.684, 3.08, -12.742], [-0.298, 5.588, -12.733], [-6.975, 4.128, -12.544], [-8.17, 1.399, -12.487], [-7.633, 0.203, -10.669], [-4.57, 0.126, -10.664], [-1.521, 0.154, -10.638], [-4.547, 3.381, -10.206], [-1.523, 3.352, -10.214], [-7.531, 3.452, -10.157], [0.053, 2.403, -9.96], [-6.058, 2.372, -9.851], [-3.042, 2.378, -9.822], [-3.048, 0.453, -9.516], [-6.095, 0.46, -9.497], [-0.008, 0.472, -9.463], [-4.575, 4.693, -8.868], [-1.52, 4.67, -8.873], [-7.588, 4.705, -8.805], [-1.515, 0.627, -8.096], [-4.556, 0.605, -8.102], [-7.597, 0.626, -8.086], [-3.04, 4.841, -7.432], [-0.004, 4.851, -7.414], [-6.074, 4.852, -7.4], [-0.001, 2.938, -7.137], [-6.073, 2.942, -7.102], [-3.045, 2.941, -7.1], [-4.559, 1.942, -6.796], [-1.522, 1.96, -6.789], [-7.595, 1.962, -6.786], [-1.521, 5.199, -6.275], [-7.6, 5.208, -6.261], [-4.552, 5.209, -6.27], [-4.558, 1.475, -5.028], [-1.518, 1.481, -5.027], [-7.598, 1.481, -5.025], [-1.519, 4.751, -4.484], [-7.596, 4.751, -4.484], [-4.557, 4.751, -4.484], [-3.038, 3.757, -4.196], [0.0, 3.757, -4.196], [-6.076, 3.757, -4.196], [-3.038, 1.848, -3.866], [0.0, 1.848, -3.866], [-6.076, 1.848, -3.866], [-1.519, 6.085, -3.178], [-7.596, 6.085, -3.178], [-4.557, 6.085, -3.178], [-4.557, 2.013, -2.462], [-1.519, 2.013, -2.462], [-7.596, 2.013, -2.462], [-4.557, 0.123, -1.775], [-1.519, 0.123, -1.775], [-7.596, 0.123, -1.775], [-3.038, 4.341, -1.445], [0.0, 4.341, -1.445], [-6.076, 4.341, -1.445], [-4.557, 3.348, -1.156], [-1.519, 3.348, -1.156], [-7.596, 3.348, -1.156], [-3.038, 0.476, -0.616], [0.0, 0.476, -0.616], [-6.076, 0.476, -0.616], [-4.557, 2.88, 0.616], [-1.519, 2.88, 0.616], [-7.596, 2.88, 0.616], [-3.038, 0.008, 1.156], [0.0, 0.008, 1.156], [-6.076, 0.008, 1.156], [-3.038, 5.143, 1.445], [0.0, 5.143, 1.445], [-6.076, 5.143, 1.445], [-3.038, 3.233, 1.775], [0.0, 3.233, 1.775], [-6.076, 3.233, 1.775], [-3.038, 1.343, 2.462], [0.0, 1.343, 2.462], [-6.076, 1.343, 2.462], [-4.557, 3.399, 3.178], [-1.519, 3.399, 3.178], [-7.596, 3.399, 3.178], [-4.557, 1.509, 3.866], [-1.519, 1.509, 3.866], [-7.596, 1.509, 3.866], [-3.038, 5.727, 4.196], [0.0, 5.727, 4.196], [-6.076, 5.727, 4.196], [-4.557, 4.734, 4.484], [-1.519, 4.734, 4.484], [-7.596, 4.734, 4.484], [-3.039, 1.877, 5.027], [0.0, 1.883, 5.027], [-6.074, 1.877, 5.025], [-4.553, 4.277, 6.262], [-1.518, 4.286, 6.276], [-7.602, 4.276, 6.271], [-6.076, 1.394, 6.785], [-3.034, 1.396, 6.788], [0.003, 1.415, 6.796], [-1.512, 0.415, 7.097], [-7.598, 0.414, 7.099], [-4.555, 0.418, 7.136], [-6.08, 4.633, 7.4], [-3.035, 4.633, 7.414], [0.001, 4.644, 7.433], [-6.076, 2.73, 8.085], [-0.003, 2.752, 8.1], [-3.042, 2.729, 8.096], [-4.567, 4.78, 8.804], [-7.578, 4.792, 8.869], [-1.521, 4.813, 8.874], [-4.552, 2.886, 9.461], [-7.578, 2.894, 9.493], [-1.513, 2.901, 9.516], [-1.511, 0.976, 9.814], [-7.612, 0.982, 9.846], [-4.61, 0.953, 9.958], [-4.621, 6.031, 10.158], [-1.512, 6.135, 10.21], [-7.604, 6.103, 10.21], [-3.039, 3.199, 10.64], [0.011, 3.232, 10.66], [-6.042, 3.15, 10.671], [-5.472, 1.932, 12.471], [-5.172, 5.34, 12.539], [-2.851, 0.301, 12.733], [-2.716, 3.92, 12.725], [1.316, 5.889, 12.716], [0.513, 2.818, 12.736], [-1.439, 1.654, 14.816], [-5.621, 4.179, 15.246], [-4.236, 0.742, 15.596], [-0.009, 4.806, 15.498], [-7.651, 1.328, 15.939], [-2.781, 3.792, 16.173], [-4.53, 5.399, 17.844], [-1.341, 1.714, 17.937], [-7.394, 4.507, 18.316], [-4.722, 2.373, 18.485], [-1.666, 5.16, 18.826], [-7.591, 1.466, 18.9], [-0.225, 3.075, 20.585], [-4.467, 5.538, 20.812], [-2.991, 2.081, 21.3], [1.257, 6.161, 21.194]]}, "structure_relaxed_in_r2scan": {"lattice_angstrom": [[1.519, 6.128, 0.0], [-9.115, 0.0, 0.0], [-0.059, -2.647, 36.678]], "species": ["Pb", "Au", "Pb", "Au", "Au", "Pb", "Au", "Pb", "O", "O", "O", "Ga", "Ga", "Ga", "O", "O", "O", "Ga", "Ga", "Ga", "O", "O", "O", "O", "O", "O", "Ga", "Ga", "Ga", "O", "O", "O", "Ga", "Ga", "Ga", "O", "O", "O", "O", "O", "O", "Ga", "Ga", "Ga", "O", "O", "O", "Ga", "Ga", "Ga", "O", "O", "O", "O", "O", "O", "Ga", "Ga", "Ga", "O", "O", "O", "Ga", "Ga", "Ga", "O", "O", "O", "O", "O", "O", "Ga", "Ga", "Ga", "O", "O", "O", "Ga", "Ga", "Ga", "O", "O", "O", "O", "O", "O", "Ga", "Ga", "Ga", "O", "O", "O", "Ga", "Ga", "Ga", "O", "O", "O", "O", "O", "O", "Ga", "Ga", "Ga", "O", "O", "O", "Ga", "Ga", "Ga", "O", "O", "O", "O", "O", "O", "Ga", "Ga", "Ga", "O", "O", "O", "Ga", "Ga", "Ga", "O", "O", "O", "Pb", "Au", "Au", "Pb", "Au", "Pb", "Au", "Pb", "Pb", "Pb", "Pb", "Au", "Au", "Pb", "Pb", "Pb", "Pb", "Au", "Au", "Pb", "Pb", "Pb"], "cartesian_positions_angstrom": [[-6.554, 5.321, -15.305], [-3.066, 1.629, -14.616], [-5.084, 0.385, -12.814], [-4.337, 3.628, -12.696], [-1.651, 3.179, -12.693], [-0.268, 5.648, -12.754], [-6.993, 4.064, -12.515], [-8.111, 1.372, -12.531], [-7.637, 0.202, -10.656], [-4.576, 0.153, -10.682], [-1.526, 0.142, -10.633], [-4.55, 3.379, -10.208], [-1.519, 3.373, -10.19], [-7.54, 3.423, -10.137], [0.036, 2.398, -9.93], [-6.053, 2.376, -9.805], [-3.035, 2.384, -9.827], [-3.054, 0.469, -9.532], [-6.093, 0.462, -9.511], [-0.012, 0.469, -9.473], [-4.571, 4.697, -8.852], [-1.522, 4.688, -8.848], [-7.59, 4.702, -8.794], [-1.513, 0.634, -8.089], [-4.552, 0.615, -8.1], [-7.599, 0.63, -8.076], [-3.04, 4.857, -7.437], [-0.004, 4.869, -7.417], [-6.073, 4.866, -7.408], [-0.001, 2.954, -7.113], [-6.073, 2.959, -7.071], [-3.043, 2.956, -7.084], [-4.558, 1.955, -6.804], [-1.521, 1.972, -6.795], [-7.595, 1.972, -6.79], [-1.522, 5.204, -6.263], [-7.599, 5.214, -6.251], [-4.552, 5.212, -6.261], [-4.557, 1.494, -5.024], [-1.519, 1.499, -5.022], [-7.598, 1.497, -5.019], [-1.519, 4.751, -4.484], [-7.596, 4.751, -4.484], [-4.557, 4.751, -4.484], [-3.038, 3.757, -4.196], [0.0, 3.757, -4.196], [-6.076, 3.757, -4.196], [-3.038, 1.848, -3.866], [0.0, 1.848, -3.866], [-6.076, 1.848, -3.866], [-1.519, 6.085, -3.178], [-7.596, 6.085, -3.178], [-4.557, 6.085, -3.178], [-4.557, 2.013, -2.462], [-1.519, 2.013, -2.462], [-7.596, 2.013, -2.462], [-4.557, 0.123, -1.775], [-1.519, 0.123, -1.775], [-7.596, 0.123, -1.775], [-3.038, 4.341, -1.445], [0.0, 4.341, -1.445], [-6.076, 4.341, -1.445], [-4.557, 3.348, -1.156], [-1.519, 3.348, -1.156], [-7.596, 3.348, -1.156], [-3.038, 0.476, -0.616], [0.0, 0.476, -0.616], [-6.076, 0.476, -0.616], [-4.557, 2.88, 0.616], [-1.519, 2.88, 0.616], [-7.596, 2.88, 0.616], [-3.038, 0.008, 1.156], [0.0, 0.008, 1.156], [-6.076, 0.008, 1.156], [-3.038, 5.143, 1.445], [0.0, 5.143, 1.445], [-6.076, 5.143, 1.445], [-3.038, 3.233, 1.775], [0.0, 3.233, 1.775], [-6.076, 3.233, 1.775], [-3.038, 1.343, 2.462], [0.0, 1.343, 2.462], [-6.076, 1.343, 2.462], [-4.557, 3.399, 3.178], [-1.519, 3.399, 3.178], [-7.596, 3.399, 3.178], [-4.557, 1.509, 3.866], [-1.519, 1.509, 3.866], [-7.596, 1.509, 3.866], [-3.038, 5.727, 4.196], [0.0, 5.727, 4.196], [-6.076, 5.727, 4.196], [-4.557, 4.734, 4.484], [-1.519, 4.734, 4.484], [-7.596, 4.734, 4.484], [-3.038, 1.858, 5.023], [-0.0, 1.864, 5.024], [-6.074, 1.86, 5.019], [-4.552, 4.272, 6.253], [-1.514, 4.281, 6.264], [-7.599, 4.272, 6.261], [-6.075, 1.386, 6.79], [-3.034, 1.387, 6.795], [0.003, 1.403, 6.804], [-1.512, 0.402, 7.085], [-7.596, 0.4, 7.072], [-4.554, 0.404, 7.115], [-6.078, 4.62, 7.408], [-3.031, 4.618, 7.418], [0.005, 4.629, 7.437], [-6.069, 2.728, 8.076], [-0.0, 2.743, 8.1], [-3.041, 2.725, 8.09], [-4.558, 4.784, 8.794], [-7.577, 4.789, 8.852], [-1.511, 4.8, 8.85], [-4.538, 2.89, 9.474], [-7.572, 2.896, 9.512], [-1.496, 2.89, 9.533], [-1.515, 0.975, 9.827], [-7.611, 0.982, 9.806], [-4.587, 0.961, 9.934], [-4.606, 6.061, 10.14], [-1.512, 6.114, 10.192], [-7.596, 6.107, 10.208], [-3.023, 3.217, 10.636], [0.027, 3.206, 10.683], [-6.028, 3.154, 10.657], [-5.537, 1.979, 12.53], [-5.144, 5.418, 12.52], [-2.888, 0.191, 12.696], [-2.748, 3.844, 12.756], [1.317, 5.866, 12.698], [0.552, 2.986, 12.813], [-1.456, 1.741, 14.618], [-5.56, 4.174, 15.312], [-4.22, 0.671, 15.506], [0.037, 4.977, 15.538], [-7.544, 1.312, 15.804], [-2.634, 3.862, 16.255], [-4.657, 5.331, 17.9], [-1.302, 1.632, 17.775], [-7.477, 4.495, 18.382], [-4.678, 2.365, 18.305], [-1.736, 5.233, 18.91], [-7.498, 1.53, 18.775], [-0.411, 2.995, 20.434], [-4.618, 5.544, 20.872], [-3.088, 1.881, 21.148], [1.17, 6.189, 21.185]]}}], "notes_on_the_results": {"notes": ["the search could add or remove atoms at the chemical potentials given, as if from a reservoir, and the interface energy includes what that gained; had the two crystals been their only source, with pure elements left over, the same cells would give 1.29 J/m², or less if those elements reacted in turn", "the valence edge is the highest level on the k-mesh, without spin–orbit coupling, so the gap and the hole barrier may be a little over this method's converged values"]}, "run_times": ["structure search with the learned potential PET-MAD, 4 runs (98 to 150 atoms): 323 to 484 s each on 16 vCPUs (AMD EPYC, Intel Xeon).", "r²SCAN relaxation, 4 runs (98 to 150 atoms): 122 to 368 s each on 16 vCPUs (Intel Xeon).", "r²SCAN single point (98 atoms): 211 s on 16 vCPUs (Intel Xeon).", "r²SCAN single point, 3 runs (98 to 150 atoms): 128 to 190 s each on 16 vCPUs (Intel Xeon)."]}